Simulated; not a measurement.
{"formula": "Sr2MgRh4Sb3", "space_group": "P-4m2", "property": "orbital make-up of the electronic states", "method": {"name": "r²SCAN, with Löwdin's projections of the states", "program": "our DFT code", "known_error": "In our tests on 61 crystals, our DFT code and VASP agreed within 0.05 eV on a centre and 1 point on a share nine times in ten, but another choice of orbitals often changes a share by 10 to 60% of itself, and typically moves a centre by 0.1 eV, or by 0.3 for an early metal's d and 0.7 for a metal's p."}, "notes": ["Our DFT code projects the states on free atoms' orbitals, made orthogonal by Löwdin's method, and our own script averages over energy, so counts and shares are approximate.", "A shell's centre is the mean energy of the middle 80% of its filled states, over all its element's atoms, and its marks are the means around their 10% and 90% points. Its count includes its share of the bonds, so a formally empty shell has one too.", "Energies are from the Fermi level, and states are counted down to −12 eV, or −17 for Sb 5s and Sb 5p. A shell may have gaps between its marks, so its centre is a mean and needn't be a level. Weight in a distant band can pull a mark far out, and the centre too.", "Densities of states are of both spins, and are converged to about 5%, except beside narrow peaks and in dips. Those at the Fermi level are averaged over about 0.1 eV, so beside a steep edge they take in its tail.", "The rest of the states lies in shells that aren't named, such as most elements' outer s, or in no orbital, as between the atoms. Most metals' empty p shells aren't projected on, so their neighbours' counts and shares take in part of that weight.", "The empty d shell of Sr is projected on for the shares, and not for the counts.", "The d shell of Sr is wide enough to take in part of the neighbours' states, so its weight at the Fermi level can be too high.", "These states are calculated without spin–orbit coupling, which would split Sb 5p."], "values": {"filled_shells": {"Rh 4d": {"electrons_per_atom": 8.7, "centre_eV": -2.42, "lower_mark_eV": -4.3, "upper_mark_eV": -1.1}, "Sb 5s": {"electrons_per_atom": 1.6, "centre_eV": -10.19, "lower_mark_eV": -10.7, "upper_mark_eV": -6.2}, "Sb 5p": {"electrons_per_atom": 3.7, "centre_eV": -3.72, "lower_mark_eV": -5.2, "upper_mark_eV": -0.8}}, "states_at_the_fermi_level_per_eV_per_atom": 0.64, "mean_states_per_eV_per_atom_in_ranges_from_the_fermi_level": {"−1.5 to 0 eV": 0.56, "−0.3 to 0 eV": 0.61, "0 to 0.3 eV": 0.62, "0 to 1.5 eV": 0.48}, "shares_at_the_fermi_level_percent": {"Rh 4d": 44, "Sb 5p": 29, "Sr 4d": 16, "Sb 5s": 2, "the rest": 10}, "states_at_the_fermi_level_per_eV_per_atom_of_its_element": {"Sr 4d": 0.51, "Rh 4d": 0.71, "Sb 5s": 0.033, "Sb 5p": 0.61}}, "structure": {"cell": {"a": 4.412, "c": 11.038}, "sites": [["Sr", "2g", 0, 0.5, 0.2495], ["Mg", "1a", 0, 0, 0], ["Rh", "1c", 0.5, 0.5, 0.5], ["Rh", "1d", 0, 0, 0.5], ["Rh", "2g", 0, 0.5, 0.8673], ["Sb", "1b", 0.5, 0.5, 0], ["Sb", "2g", 0, 0.5, 0.6313]], "relaxed_in": "r²SCAN", "starting_structure": "a calculated one from the Alexandria database"}, "ground_state": {"method": "r²SCAN", "program": "our DFT code", "energy_above_hull_meV_per_atom": 13, "magnetic_order": "none"}, "notes_on_the_results": {"notes": ["Within 1.5 eV of the Fermi level the density of states, per eV and atom and averaged over about 0.1 eV, is highest (1.05) at the lower end of that range. Within 1.5 eV of the Fermi level it is lowest (0.30) at the upper end of that range."]}, "run_times": {"this_property": ["Our DFT code, r²SCAN single point with density of states, 2 runs (10 atoms, 256 k-points, 1,350-point k-mesh for the density of states): 36 to 38 s each on 16 vCPUs (AMD EPYC).", "Of these, the runs added for the analysis of the shells (methods run: r²SCAN) used 10 vCPU-minutes.", "Of these, the runs added for the analysis of the Fermi level (methods run: r²SCAN) used 9.6 vCPU-minutes.", "A calculation may also rest on runs that weren't added for it."]}}